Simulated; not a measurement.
{"formula": "CaMnP4O12", "space_group": "C2/c", "property": "Bader charges", "method": {"name": "r²SCAN+U (U = 1.7 eV on Mn), with Bader's analysis of the density", "program": "our DFT code", "known_error": "In our tests on over 100 crystals, our DFT code's and VASP's mean charges of an element differed by 0.01 e in the median, and by about 0.3 e at most, in perchlorates, where our DFT code's match a calculation with all the electrons."}, "notes": ["Sites are numbered by element in the order of the structure's list, and are given only where an element's atoms differ by 0.05 e or more.", "A Bader charge is not an oxidation state: in a salt it's usually smaller, and in an alloy it also counts how the atoms share the space.", "Our own script averages the atoms' charges, and gives any maximum of the density on a bond between two like atoms of a non-metal or metalloid to those atoms.", "The remaining notes are on the crystal's structure and ground state.", "In our tests on oxides of divalent Mn or Ni, the gap in r²SCAN with a U was mostly too narrow, by up to 1.8 eV.", "r²SCAN+U can choose the wrong magnetic order, or give one to a crystal that really has none."], "values": {"mean_charges_e": {"Ca": 1.69, "Mn": 1.64, "P": 3.88, "O": -1.57}, "charges_of_unlike_sites_e": {"O1": -1.54, "O2": -1.57, "O3": -1.6, "O4": -1.61, "O5": -1.56, "O6": -1.55}, "mean_basin_volumes_Å3": {"Ca": 12.0, "Mn": 9.8, "P": 2.9, "O": 16.8}}, "structure": {"cell": {"a": 12.406, "b": 8.751, "c": 10.178, "beta": 119.22}, "sites": [["Ca", "4e", 0, 0.5453, 0.25], ["Mn", "4c", 0.25, 0.25, 0], ["P", "8f", 0.0041, 0.2224, 0.4726], ["P", "8f", 0.1902, 0.0034, 0.6933], ["O", "8f", 0.0393, 0.3596, 0.4189], ["O", "8f", 0.051, 0.2436, 0.9253], ["O", "8f", 0.0878, 0.1211, 0.1702], ["O", "8f", 0.1217, 0.1129, 0.5504], ["O", "8f", 0.2109, 0.4248, 0.8269], ["O", "8f", 0.2271, 0.0851, 0.8355]], "relaxed_in": "r²SCAN+U (U = 1.7 eV on Mn)", "starting_structure": "a calculated one from the Materials Project"}, "ground_state": {"method": "r²SCAN+U", "program": "our DFT code", "energy_above_hull_meV_per_atom": 1, "magnetic_order": "antiferromagnetic"}, "notes_on_the_results": {"notes": ["The basins leave out 2% of the cell, where the density is under 0.001 electrons per bohr³."]}, "run_times": {"this_property": ["Our DFT code, r²SCAN+U single point with Bader charges (36 atoms, 84 k-points, spin-polarised): 1.7 min on 16 vCPUs (AMD EPYC)."]}}